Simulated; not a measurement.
{"formula": "YbAuBi", "space_group": "P6_3mc", "property": "Seebeck coefficient against doping and temperature", "of": {"carriers": "electrons"}, "method": {"name": "Boltzmann equation at a constant relaxation time, on r²SCAN's bands with spin–orbit coupling and without rVV10", "program": "The DFT code and BoltzTraP2 26.3.1", "known_error": "In our tests on six undoped semimetals at 300 K, it had the wrong sign in four, and missed the measured coefficients by 9 to 177 μV/K. In later tests with the DFT code on ScAs and WSi₂, whose bands overlap by over 1 eV, it had the right signs, and missed their small coefficients by up to 7 μV/K. Our only test on a doped crystal whose bands overlap by over 0.1 eV in r²SCAN was Cu₃SbSe₄, which is really a semiconductor, and there it missed measured coefficients by up to 340 μV/K."}, "notes": ["BoltzTraP2 interpolated the bands from 627 k-points that symmetry leaves distinct, and misses further points near the edges by about 5 meV.", "Each mass is that of one parabolic band with as many electrons and the same conductivity or Seebeck coefficient. Those are of the electrons alone, and count the undoped crystal's own among them.", "The values without an axis are for grains of all orientations side by side.", "While one sign of carrier conducts, the coefficient depends on how the relaxation time changes with energy, and not on its length. The second set of values has scattering in proportion to the density of states, which in doped crystals missed measurements by more, nearly always falling short, and sometimes had the wrong sign. Among undoped semimetals it had the measured sign in CoSi, NbP, NbAs, TaAs and ScAs, but on r²SCAN's bands not in Fe₂VAl.", "Doping only moves the Fermi level in the static crystal's bands, which is crude at 10²¹ per cm³. Phonon drag and polarons are left out, and whether the crystal can be so doped or so heated isn't calculated.", "The remaining notes are on the crystal's structure and ground state.", "A real form can lie above another if it is made at high pressure or temperature. DFT can also misrank two forms, as r²SCAN puts rutile above anatase, and hcp Co above bcc.", "r²SCAN binds trivalent Yb too weakly, by about 0.6 eV for each Yb atom beyond its usual error, and divalent YbCl₂ by 0.4, in our tests against measurement."], "caution": "Some of these results are doubtful; see the notes after them.", "structure": {"cell": {"a": 4.769, "c": 7.71}, "sites": [["Yb", "2a", 0, 0, 0], ["Au", "2b", "1/3", "2/3", 0.1679], ["Bi", "2b", "1/3", "2/3", 0.7754]], "relaxed_in": "r²SCAN+rVV10", "starting_structure": "a calculated one from the Materials Project"}, "values": {"net_doping_per_cm3": [1e+18, 1e+19, 1e+20, 1e+21], "seebeck_coefficient_microvolt_per_K": {"300 K": [-87, -87, -86, -68], "600 K": [-105, -105, -104, -90], "900 K": [-96, -96, -95, -86]}, "seebeck_coefficient_with_scattering_by_density_of_states_microvolt_per_K": {"300 K": [-58, -58, -59, -63], "600 K": [-102, -102, -102, -92], "900 K": [-95, -95, -94, -85]}, "seebeck_coefficient_by_axis_microvolt_per_K": {"a": {"300 K": [-91, -91, -90, -68], "600 K": [-106, -106, -104, -88], "900 K": [-93, -93, -92, -82]}, "c": {"300 K": [-72, -72, -73, -64], "600 K": [-104, -104, -104, -95], "900 K": [-108, -107, -107, -100]}}, "conductivity_over_relaxation_time_1e18_per_ohm_m_s": {"300 K": [41, 41, 44, 75], "600 K": [71, 72, 73, 92], "900 K": [110, 110, 110, 120]}, "conductivity_over_relaxation_time_by_axis_1e18_per_ohm_m_s": {"a": {"300 K": [49, 49, 52, 91], "600 K": [85, 86, 87, 110], "900 K": [120, 130, 130, 140]}, "c": {"300 K": [25, 26, 27, 44], "600 K": [44, 44, 45, 56], "900 K": [70, 70, 70, 80]}}, "undoped_seebeck_coefficient_microvolt_per_K": {"300 K": -87, "600 K": -105, "900 K": -96}, "undoped_seebeck_coefficient_with_scattering_by_density_of_states_microvolt_per_K": {"300 K": -58, "600 K": -102, "900 K": -95}, "undoped_seebeck_coefficient_by_axis_microvolt_per_K": {"a": {"300 K": -91, "600 K": -106, "900 K": -93}, "c": {"300 K": -72, "600 K": -104, "900 K": -108}}, "undoped_conductivity_over_relaxation_time_1e18_per_ohm_m_s": {"300 K": 41, "600 K": 71, "900 K": 110}, "undoped_conductivity_over_relaxation_time_by_axis_1e18_per_ohm_m_s": {"a": {"300 K": 49, "600 K": 85, "900 K": 120}, "c": {"300 K": 25, "600 K": 44, "900 K": 70}}, "undoped_carriers_of_each_sign_per_cm3": {"300 K": 4.8e+20, "600 K": 1.2e+21, "900 K": 2.2e+21}, "fermi_level_above_the_conduction_band_bottom_eV": {"300 K": [0.08, 0.08, 0.08, 0.13], "600 K": [0.12, 0.12, 0.12, 0.15], "900 K": [0.17, 0.17, 0.17, 0.2]}, "conductivity_mass_in_electron_masses": {"300 K": [0.47, 0.47, 0.47, 0.5], "600 K": [0.53, 0.53, 0.53, 0.55], "900 K": [0.61, 0.61, 0.61, 0.62]}, "seebeck_mass_in_electron_masses": {"300 K": [3.5, 3.5, 3.5, 3.3], "600 K": [2.8, 2.8, 2.8, 2.7], "900 K": [2.2, 2.2, 2.2, 2.1]}, "highest_power_factor_over_relaxation_time_1e10_W_per_m_K2_s": {"300 K": 36, "600 K": 79, "900 K": 98}, "doping_at_that_power_factor_per_cm3": {"300 K": 6e+20, "600 K": 1e+17, "900 K": 9e+16}, "seebeck_coefficient_at_that_power_factor_microvolt_per_K": {"300 K": -78, "600 K": -105, "900 K": -96}, "overlap_of_these_bands_eV": 0.23}, "ground_state": {"method": "r²SCAN+rVV10", "program": "dft", "energy_above_hull_meV_per_atom": 56, "magnetic_order": "none"}, "notes_on_the_results": {"notes": ["The undoped crystal's own electrons and holes change the coefficient by 10 μV/K or more up to 10²¹ per cm³ at 300 K, up to 10²¹ at 600 K and up to 10²¹ at 900 K, and the second set's often at heavier doping and lower temperature too. Those values hang on the overlap, and on giving electrons and holes the same relaxation time. r²SCAN can close a real gap.", "The bands have an overlap of 0.23 eV, against an overlap of 0.50 eV without spin–orbit coupling. A narrow gap or an overlap can change much with the method, and these results with it. r²SCAN puts empty f bands too low and filled ones too high, so these results would be unreliable if the narrow f bands of Yb lay near a band edge, which this calculation doesn't tell.", "Within 0.3 eV of their bottom, the conduction bands have minima at M (3 valleys), at A (one valley, shared by 2 bands, 0.04 eV higher) and at a point near k = (0.3, 0.01, 0.25) (12 valleys, 0.05 eV higher). Here k is in the reciprocal axes of the conventional cell. Valleys with a barrier of under 15 meV between them count as one.", "If the real crystal has a gap, even HSE06 may leave it too narrow or closed, since the structure was relaxed without one, which can move the bonds that set it.", "The undoped values hang on the overlap, and the coefficient above all on the assumption that electrons and holes have the same relaxation time.", "The highest power factor is sought among the dopings of 10¹⁷ to 10²¹ per cm³ that give the coefficient the carriers' own sign, and leave the Fermi level within 0.5 eV of the overlap. At 600 and 900 K it is still rising at one of those limits. At 300 and 900 K its coefficient is under 100 μV/K in size, so the carriers' own conduction of heat would leave a poor thermoelectric.", "The remaining notes are on the crystal's structure and ground state.", "The crystal lies 56 meV per atom above another structure of this formula, one from our own calculations in space group F-43m.", "r²SCAN puts ytterbium's filled 4f states too high, which often closes a gap. In that functional the crystal's electrons nearly fill whole bands, so the real one may well be a semiconductor.", "Spin–orbit coupling takes the ground state's density of states at the Fermi level from 0.25 to 0.41 per eV per atom."]}, "run_times": {"this_property": ["r²SCAN single point, 2 runs (6 atoms): 7 s (75 k-points) and 11 s (847 k-points) on 4 vCPUs (AMD EPYC).", "r²SCAN single point with band energies, 2 runs (6 atoms, 320 k-points): 11 s (bands at 9 k-points) and 28 s (bands at 138 k-points) on 4 vCPUs (AMD EPYC).", "r²SCAN single point with band energies (6 atoms, 320 k-points, bands at 358 k-points): 15 s on 16 vCPUs (AMD EPYC).", "r²SCAN+SOC single point with band energies, 4 runs (6 atoms, 486 k-points): from 24 s (bands at 30 k-points) to 76 s (bands at 243 k-points) on 16 vCPUs, summing to 3.0 min.", "BoltzTraP2, band interpolation and Boltzmann transport (6 atoms, 30 bands, 627 irreducible k-points): 42 s on 4 vCPUs (Intel Xeon).", "BoltzTraP2, band interpolation and search for valleys (6 atoms, 30 bands, 627 irreducible k-points): 37 s on 4 vCPUs (Intel Xeon).", "Together these used 61 vCPU-minutes."]}}